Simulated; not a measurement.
{"formula": "Li4In3RhO8", "space_group": "R-3m", "property": "orbital make-up of the electronic states", "method": {"name": "r²SCAN, with Löwdin's projections of the states", "program": "our DFT code", "known_error": "In our tests on 61 crystals, our DFT code and VASP agreed within 0.05 eV on a centre and 1 point on a share nine times in ten, but another choice of orbitals often changes a share by 10 to 60% of itself, and typically moves a centre by 0.1 eV, or by 0.3 for an early metal's d and 0.7 for a metal's p."}, "notes": ["Our DFT code projects the states on free atoms' orbitals, made orthogonal by Löwdin's method, and our own script averages over energy, so counts and shares are approximate.", "A shell's centre is the mean energy of the middle 80% of its filled states, over all its element's atoms, and its marks are the means around their 10% and 90% points. Its count includes its share of the bonds, so a formally empty shell has one too.", "What a shell has below the lowest energy that is counted, as in the 2s bands of N, O and F, is left out, so its count can be short.", "Energies are from the valence-band top, and states are counted down to −12 eV, or −17 for In 5s. A shell may have gaps between its marks, so its centre is a mean and needn't be a level. Weight in a distant band can pull a mark far out, and the centre too.", "The shares of the highest filled and the lowest empty state are means over any states that are degenerate with them. Those within 0.3 eV can differ, since a flatter band nearby can outweigh that state.", "The rest of the states lies in shells that aren't named, such as most elements' outer s, or in no orbital, as between the atoms. Most metals' empty p shells aren't projected on, so their neighbours' counts and shares take in part of that weight.", "These states are calculated without spin–orbit coupling, which would split In 5p.", "The remaining notes are on the crystal's structure and ground state.", "The gap of an oxide of Zn, Cd, In or tetravalent Sn in r²SCAN is often half the real one."], "structure": {"cell": {"a": 6.264, "c": 14.813}, "sites": [["Li", "3a", 0, 0, 0], ["Li", "9e", 0.5, 0, 0], ["In", "9d", 0.5, 0, 0.5], ["Rh", "3b", 0, 0, 0.5], ["O", "6c", 0, 0, 0.2474], ["O", "18h", 0.1609, 0.8391, 0.579]], "relaxed_in": "r²SCAN", "starting_structure": "a calculated one, made by putting other elements into a structure from the Materials Project or the Crystallography Open Database and relaxing it with the learned potential PET-OMat"}, "values": {"filled_shells": {"In 5s": {"electrons_per_atom": 0.6, "centre_eV": -5.67, "lower_mark_eV": -6.3, "upper_mark_eV": -2.9}, "In 5p": {"electrons_per_atom": 0.7, "centre_eV": -4.2, "lower_mark_eV": -5.4, "upper_mark_eV": -2.4}, "Rh 4d": {"electrons_per_atom": 7.4, "centre_eV": -1.78, "lower_mark_eV": -5.2, "upper_mark_eV": -0.1}, "O 2p": {"electrons_per_atom": 5.0, "centre_eV": -3.11, "lower_mark_eV": -5.4, "upper_mark_eV": -1.4}}, "shares_within_0.3_eV_of_the_valence_band_top_percent": {"Rh 4d": 66, "O 2p": 30, "In 5s": 1, "In 5p": 1, "the rest": 2}, "shares_within_0.3_eV_of_the_conduction_band_bottom_percent": {"Rh 4d": 57, "O 2p": 25, "In 5p": 5, "the rest": 13}, "shares_of_the_highest_filled_state_percent": {"Rh 4d": 69, "O 2p": 28, "In 5p": 1, "the rest": 1}, "shares_of_the_lowest_empty_state_percent": {"Rh 4d": 59, "O 2p": 20, "In 5p": 5, "the rest": 16}}, "ground_state": {"method": "r²SCAN", "program": "our DFT code", "energy_above_hull_meV_per_atom": 26, "magnetic_order": "none"}, "run_times": {"this_property": ["Our DFT code, r²SCAN single point with density of states (16 atoms, 5×5×5 k-mesh, 11×11×11 k-mesh for the density of states): 18 s on 16 vCPUs (Intel Xeon)."]}}